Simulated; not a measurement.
{"formula": "Cu2CdSnTe4", "space_group": "I-42m", "property": "relaxed structure and formation energy", "method": {"name": "r²SCAN+rVV10", "program": "dft", "known_error": "On compounds with a large volume per atom in our tests, it missed measured formation enthalpies by 0.06 eV per atom and volumes by 1.7% on average. Its competing phases and elements may have used one too. Put on one zero, their energies agreed within 0.13 meV per atom in nine of ten, but about one magnetic run in fifty ended in another state."}, "notes": ["A learned potential took the relaxation's first steps, and DFT finished it. No distortion of lower symmetry was looked for, except any that an order of spins or orbitals brings, so the crystal may be unstable against one.", "The hull is built from a list of measured and predicted phases of these elements, in the same method. Most of those were relaxed by a learned potential and then loosely by DFT, which in a few left the potential's cell as it was.", "In our tests the cohesive energies of 22 transition metals missed by 0.4 eV per atom on average, and a compound carries its elements' errors in proportion.", "The formation energy is relative to fcc Cu, hcp Cd, grey Sn and trigonal Te.", "Our list of phases has no other structure of this formula, so none was compared.", "r²SCAN+rVV10 puts Cu's and Ag's filled d levels too high, so such a compound's gap is typically 0.6 to 1.1 eV too narrow, and can close.", "With spin–orbit coupling a gap in r²SCAN+rVV10 is usually too narrow, so it needn't be nearer the real one than the gap without."], "caution": "Some of these results are doubtful; see the notes after them.", "structure": {"cell": {"a": 6.218, "c": 12.299}, "sites": [["Cu", "4d", 0, 0.5, 0.25], ["Cd", "2a", 0, 0, 0], ["Sn", "2b", 0, 0, 0.5], ["Te", "8i", 0.2479, 0.2479, 0.358]], "relaxed_in": "r²SCAN+rVV10", "before_relaxation": {"source": "a calculated one from the Materials Project", "space_group": "I-42m", "cell": {"a": 6.287, "c": 12.528}, "sites": [["Cu", "4d", 0, 0.5, 0.25], ["Cd", "2a", 0, 0, 0], ["Sn", "2b", 0, 0, 0.5], ["Te", "8i", 0.2483, 0.2483, 0.3578]]}}, "values": {"formation_energy_eV_per_atom": -0.243, "energy_above_hull_meV_per_atom": 12, "cohesive_energy_eV_per_atom": 3.13, "band_gap_eV": 0.19, "gap_is_direct": true, "least_direct_gap_eV": 0.19, "density_g_per_cm3": 6.07, "volume_Å3_per_atom": 29.72, "magnetic_order": "none", "formation_energy_with_spin_orbit_eV_per_atom": -0.236, "band_gap_with_spin_orbit_eV": 0.0, "states_at_fermi_level_with_spin_orbit_per_eV_per_atom": 0.006, "dimensions_of_bonding": 3, "is_polar": false, "nearest_neighbours_Å": {"Cu–Te": 2.57, "Sn–Te": 2.79, "Cd–Te": 2.82}, "neighbours": {"Cu": "4 Te at 2.57 Å [CuTe₄ tetrahedron, angles 106 to 118°]", "Cd": "4 Te at 2.82 Å [CdTe₄ tetrahedron, angles 104 to 113°]", "Sn": "4 Te at 2.79 Å [SnTe₄ tetrahedron, angles 103 to 113°]", "Te": "2 Cu at 2.57 Å, 1 Sn at 2.79 Å and 1 Cd at 2.82 Å"}, "lowest_mixture_of_other_formulas": [{"formula": "Cu5Sn2Te7", "space_group": "C2", "share_of_atoms": 0.7, "formation_energy_eV_per_atom": -0.16, "structure_is_from": "the Materials Project"}, {"formula": "CdTe", "space_group": "F-43m", "share_of_atoms": 0.25, "formation_energy_eV_per_atom": -0.517, "structure_is_from": "the Materials Project"}, {"formula": "SnTe", "space_group": "Fm-3m", "share_of_atoms": 0.05, "formation_energy_eV_per_atom": -0.283, "structure_is_from": "the Materials Project"}], "energy_above_that_mixture_meV_per_atom": 12}, "measured": ["Measured: density 6.127 g/cm³ (stannite, 300 K, X-ray).", "Measured: density 6.1318 g/cm³ (tetragonal, calculated from lattice parameters, X-ray diffraction)."], "notes_on_the_results": {"notes": ["The values with spin–orbit coupling rest on a further run, with no atom moved. All the others leave it out. The states at the Fermi level that it has with the coupling are averaged over about 0.1 eV, and the mesh of k-points doesn't resolve so few.", "With a gap as narrow as this crystal's, r²SCAN+rVV10 can put the wrong valley lowest, as it does in Ge.", "Through its 4 Te, Cu shares corners with 4 Cu (Cu–Te–Cu 118°), 4 Cd and 4 Sn. Through its 4 Te, Cd shares corners with 8 Cu and 4 Sn. Through its 4 Te, Sn shares corners with 8 Cu and 4 Cd.", "The relaxed crystal is itself among the listed phases, one from the Materials Project, and the Materials Project or the COD lists a sample in its space group.", "No moments survive from a start with parallel spins.", "The band gap is direct, at Γ.", "With spin–orbit coupling any gap is at most 0.02 eV."]}, "run_times": {"relaxation_and_ground_state": ["r²SCAN+rVV10 single point, 6 runs (8 atoms): from 6 s (75 k-points, light settings) to 16 s (36 k-points, spin-polarised) on 4 vCPUs (AMD EPYC), summing to 62 s.", "r²SCAN+rVV10 relaxation (8 atoms, 75 k-points, 5 steps): 17 s on 4 vCPUs (AMD EPYC).", "r²SCAN+rVV10 single point with band energies, 3 runs (8 atoms, 5×5×5 k-mesh): from 8 s (bands at 7 k-points) to 16 s (bands at 61 k-points) on 4 vCPUs (AMD EPYC), summing to 35 s.", "r²SCAN+rVV10+SOC single point with band energies (8 atoms, 75 k-points, bands at 8 k-points): 18 s on 16 vCPUs (AMD EPYC).", "r²SCAN+rVV10+SOC single point with density of states (8 atoms, 75 k-points, 600-point k-mesh for the density of states): 4.4 min on 4 vCPUs (Intel Xeon 6975P-C).", "Together these used 30 vCPU-minutes."]}}